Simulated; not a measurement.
{"material": "amorphous Ta₀.₉Sc₀.₁O₂.₄ on monolayer WS₂", "family": "amorphous insulators on monolayer channels", "design": {"channel": "WS2", "host": "Ta", "guest": "Sc", "share": 0.1, "nitrogen": 0}, "what": "one periodic stack of amorphous Ta₀.₉Sc₀.₁O₂.₄ and monolayer WS₂, with two interfaces", "formula": "Sc3Ta29W12H8O81S24", "method": "A stack is periodic, with one perfect trigonal prismatic sheet of 12 formula units between the two faces of a film of the insulator. The film was melted and quenched alone by the learned potential PET-MAD, with every mass set to 25 u, and four hydrogens on each face, which extra anions balance (two H₂O in an oxide). Restraints kept it within 21 Å, the anions apart, and each hydrogen on an anion near its face. That potential, with D3's dispersion, laid the sheet on the film and set the stack's height. Then r²SCAN+rVV10 relaxed its atoms for up to about eight steps at Γ, and r²SCAN at one other k-point lined up the sheet and the film's middle by the potentials at their atoms. The insulator's edges are medians over 6 cells of the glass alone, which PET-MAD quenched and r²SCAN relaxed. They are from PBE0 with 1/ε∞ of exact exchange, in one snapshot of PET-MAD's zero-point and 300 K vibrations. The sheet is cut from the 2H crystal, as r²SCAN+rVV10 relaxes that. Its edges are the free sheet's in HSE06, each moved as spin–orbit coupling moves r²SCAN's. The code is our DFT code, but for the crystal, the spin–orbit shifts and the glass's ε∞, which are VASP's.", "check_against_measurements": {"summary": "This method failed its check, against 20 barriers for holes by photoemission on MoS₂ and WS₂ of one or more layers. A change of insulator was 1.31 eV off (root mean square), where 0.5 was allowed and predicting no change gives 1.28. The values were 1.0 eV off, and the worst, one each of TiO₂ and ZnO, 2.5 eV. Three changes of channel on silica were 0.95 eV off, against 0.57. Six conduction edges by internal photoemission were from 0.4 eV too low to 1.4 eV too high. These figures are from before hydrogen was tethered to the anions in the melt. The channel's gap, which the barrier for electrons subtracts, is unchecked, as are the density, the permittivity and the bonds.", "properties": {}}, "caveats": ["The barriers rest on the dipoles of the film's faces, which the potential and the assumed amount of hydrogen set, and the standard errors leave that out. The potential feels no long-range field, and nothing keeps a film unpolarised. So a stack's barriers are for the film's middle, between faces whose own can differ by 2 eV. An insulator that is grown on a sheet may meet it quite differently, and its screening of the sheet's gap isn't included.", "A stack has a gap if r²SCAN gives it over 0.3 eV at its one k-point. The others are averaged in, and the mean is unsound if they are the majority.", "By our own rule, a cell is partly crystallised if its cations' strongest Bragg peak is over half a perfect crystal's. Glassy ones have 0.15 to 0.4 of it, and some lie between.", "The hybrid's gaps of these glasses can miss those of real films by about 2 eV either way. Silica's is 9.9 eV against a measured 8.9 (Afanas'ev and Stesmans, 2000).", "The quick quench leaves defects in some films, such as molecules of water, or silicon with under four anions."], "this_stack": {"electron_barrier_ev": 0.561, "hole_barrier_ev": 2.922, "r2scan_gap_at_one_k_point_ev": 2.219}, "mean_of_all_stacks": {"electron_barrier_ev": 0.782, "hole_barrier_ev": 2.702, "percent_with_a_gap": 100.0}, "partly_crystallised": false, "strongest_bragg_peak_of_the_cations": 0.322, "closest_pair_across_without_hydrogen": {"atoms": "S–O", "angstrom": 3.02}, "hydrogens_on_no_anion": 0, "oxygens_with_two_or_more_hydrogens": 2, "quench_ps": 14.7, "structure_from_learned_potential": {"lattice_angstrom": [[10.97, 0.0, 0.0], [-5.485, 9.5, 0.0], [0.0, 0.0, 26.448]], "sites_fractional": [["W", 0.1643, 0.657, 0.0635], ["S", 0.8314, 0.3232, 0.0043], ["S", 0.8309, 0.3235, 0.1223], ["W", 0.3312, 0.9904, 0.0639], ["S", 0.9984, 0.6569, 0.0042], ["S", 0.9976, 0.6572, 0.1223], ["W", 0.1636, 0.1562, 0.0644], ["S", 0.8308, 0.8235, 0.0038], ["S", 0.8323, 0.8233, 0.1218], ["W", 0.3314, 0.4902, 0.064], ["S", 0.9981, 0.1567, 0.0046], ["S", 0.9963, 0.1562, 0.123], ["W", 0.4977, 0.8233, 0.0638], ["S", 0.1655, 0.4906, 0.0046], ["S", 0.1647, 0.491, 0.1226], ["W", 0.4981, 0.3236, 0.0638], ["S", 0.1655, 0.9912, 0.0047], ["S", 0.1639, 0.9893, 0.1228], ["W", 0.6653, 0.6572, 0.0634], ["S", 0.3302, 0.3221, 0.0059], ["S", 0.3319, 0.3243, 0.1232], ["W", 0.8316, 0.9897, 0.0634], ["S", 0.4977, 0.6568, 0.0048], ["S", 0.4992, 0.6577, 0.1227], ["W", 0.6646, 0.1569, 0.0634], ["S", 0.3315, 0.8241, 0.005], ["S", 0.3312, 0.8237, 0.1228], ["W", 0.8314, 0.4904, 0.0632], ["S", 0.4975, 0.1566, 0.0046], ["S", 0.4988, 0.1579, 0.1223], ["W", 0.9978, 0.8234, 0.063], ["S", 0.6639, 0.4899, 0.0044], ["S", 0.665, 0.4909, 0.1224], ["W", 0.9979, 0.3233, 0.0636], ["S", 0.6639, 0.9896, 0.0048], ["S", 0.6649, 0.9901, 0.1222], ["Ta", 0.4503, 0.8774, 0.6166], ["O", 0.24, 0.0627, 0.5822], ["Ta", 0.4493, 0.4353, 0.8366], ["Ta", 0.2664, 0.4822, 0.7537], ["O", 0.6577, 0.5042, 0.7455], ["O", 0.1146, 0.3996, 0.6371], ["Ta", 0.5262, 0.2516, 0.3801], ["O", 0.1483, 0.3056, 0.3321], ["O", 0.3598, 0.6836, 0.6254], ["O", 0.8482, 0.9587, 0.4791], ["O", 0.9057, 0.7545, 0.8258], ["O", 0.4634, 0.1586, 0.5206], ["Ta", 0.6949, 0.6378, 0.5717], ["Ta", 0.3083, 0.641, 0.4128], ["O", 0.4681, 0.0493, 0.2317], ["O", 0.928, 0.67, 0.4365], ["O", 0.8069, 0.2258, 0.6352], ["O", 0.0729, 0.9218, 0.4965], ["Ta", 0.7535, 0.1387, 0.567], ["O", 0.111, 0.6113, 0.4099], ["O", 0.9278, 0.0881, 0.2929], ["O", 0.6237, 0.7195, 0.5294], ["O", 0.3727, 0.4736, 0.6964], ["Ta", 0.5397, 0.9712, 0.3577], ["O", 0.5095, 0.0868, 0.4252], ["O", 0.2599, 0.5332, 0.8252], ["O", 0.4744, 0.0971, 0.3327], ["O", 0.4641, 0.9141, 0.6889], ["O", 0.4226, 0.7627, 0.8931], ["O", 0.7583, 0.6066, 0.646], ["O", 0.7254, 0.2829, 0.5444], ["Ta", 0.9043, 0.4998, 0.3894], ["Ta", 0.0033, 0.6623, 0.8177], ["O", 0.0828, 0.8454, 0.6431], ["O", 0.4971, 0.1018, 0.6208], ["Ta", 0.7454, 0.9282, 0.2775], ["O", 0.8844, 0.6257, 0.3446], ["Ta", 0.3529, 0.7364, 0.827], ["Ta", 0.0676, 0.893, 0.5707], ["O", 0.7695, 0.8057, 0.3249], ["O", 0.6128, 0.717, 0.7125], ["O", 0.3142, 0.3101, 0.61], ["O", 0.2149, 0.7817, 0.8221], ["Sc", 0.6149, 0.1475, 0.6879], ["O", 0.375, 0.42, 0.902], ["O", 0.5177, 0.9051, 0.8013], ["O", 0.9666, 0.1568, 0.4114], ["O", 0.727, 0.0984, 0.2372], ["O", 0.7325, 0.8932, 0.7883], ["O", 0.6257, 0.0079, 0.5076], ["O", 0.6966, 0.7124, 0.4264], ["O", 0.2673, 0.8492, 0.465], ["O", 0.6396, 0.9495, 0.6029], ["O", 0.3118, 0.3486, 0.7858], ["O", 0.3866, 0.563, 0.3702], ["O", 0.2106, 0.4307, 0.4362], ["O", 0.3682, 0.6862, 0.7509], ["Ta", 0.6589, 0.8347, 0.4663], ["O", 0.7766, 0.5735, 0.5207], ["O", 0.277, 0.4854, 0.5466], ["O", 0.5292, 0.5794, 0.6168], ["O", 0.5446, 0.3476, 0.4453], ["O", 0.6858, 0.9668, 0.8922], ["O", 0.7069, 0.3644, 0.362], ["O", 0.0762, 0.5419, 0.5014], ["O", 0.5309, 0.1922, 0.7453], ["O", 0.5552, 0.6189, 0.8204], ["O", 0.0347, 0.615, 0.8857], ["O", 0.796, 0.3303, 0.723], ["O", 0.6332, 0.9224, 0.4092], ["Ta", 0.4247, 0.2249, 0.5937], ["O", 0.9391, 0.1514, 0.8383], ["O", 0.7005, 0.1914, 0.8231], ["Ta", 0.953, 0.706, 0.6846], ["Ta", 0.0816, 0.7029, 0.48], ["O", 0.4331, 0.3388, 0.3512], ["O", 0.9266, 0.2076, 0.5441], ["Ta", 0.5775, 0.8611, 0.7351], ["Sc", 0.7483, 0.7222, 0.7776], ["Ta", 0.5757, 0.5139, 0.6834], ["O", 0.7093, 0.0447, 0.7199], ["O", 0.3655, 0.8052, 0.3726], ["Ta", 0.9372, 0.2059, 0.3479], ["Ta", 0.2791, 0.3535, 0.381], ["O", 0.8851, 0.7993, 0.7209], ["O", 0.5567, 0.402, 0.558], ["O", 0.1266, 0.1965, 0.5038], ["O", 0.9616, 0.3918, 0.3514], ["O", 0.9986, 0.9244, 0.3937], ["O", 0.7397, 0.1205, 0.3453], ["O", 0.8691, 0.8173, 0.5797], ["Ta", 0.7407, 0.0404, 0.8319], ["Ta", 0.3054, 0.481, 0.6133], ["O", 0.3724, 0.8906, 0.5553], ["Ta", 0.8458, 0.7567, 0.3795], ["Ta", 0.051, 0.0623, 0.4556], ["Ta", 0.4468, 0.9952, 0.4917], ["Ta", 0.9519, 0.3788, 0.6752], ["Sc", 0.1082, 0.3718, 0.5056], ["O", 0.8118, 0.4009, 0.4512], ["O", 0.0822, 0.4086, 0.7337], ["Ta", 0.6687, 0.3814, 0.4995], ["O", 0.4374, 0.7274, 0.4645], ["O", 0.5634, 0.356, 0.836], ["O", 0.8566, 0.4796, 0.8094], ["O", 0.5264, 0.3352, 0.6576], ["Ta", 0.6783, 0.3224, 0.7848], ["O", 0.0778, 0.7369, 0.5528], ["O", 0.225, 0.181, 0.4155], ["O", 0.7412, 0.8547, 0.2188], ["O", 0.0348, 0.6753, 0.7429], ["O", 0.5579, 0.8847, 0.2985], ["O", 0.9609, 0.5373, 0.6526], ["H", 0.4087, 0.949, 0.2278], ["H", 0.4549, 0.0693, 0.2667], ["H", 0.7634, 0.1088, 0.2032], ["H", 0.628, 0.0803, 0.2335], ["H", 0.5219, 0.8343, 0.901], ["H", 0.3403, 0.4797, 0.9144], ["H", 0.9611, 0.5338, 0.9026], ["H", 0.999, 0.1497, 0.8643]]}, "structure_after_r2scan": {"lattice_angstrom": [[10.97, 0.0, 0.0], [-5.485, 9.5, 0.0], [0.0, 0.0, 26.448]], "sites_fractional": [["W", 0.2459, 0.673, 0.0634], ["S", 0.9128, 0.3396, 0.0037], ["S", 0.9125, 0.3389, 0.1224], ["W", 0.4128, 0.0061, 0.0637], ["S", 0.0791, 0.6728, 0.0041], ["S", 0.0791, 0.6723, 0.1229], ["W", 0.2461, 0.1722, 0.0639], ["S", 0.9127, 0.839, 0.0042], ["S", 0.9121, 0.8387, 0.1231], ["W", 0.413, 0.5057, 0.0633], ["S", 0.08, 0.1721, 0.0041], ["S", 0.0791, 0.1729, 0.1229], ["W", 0.5793, 0.8391, 0.0635], ["S", 0.2462, 0.5064, 0.004], ["S", 0.2458, 0.5056, 0.1224], ["W", 0.5798, 0.339, 0.0637], ["S", 0.2461, 0.0059, 0.0044], ["S", 0.2459, 0.0054, 0.1231], ["W", 0.7458, 0.6727, 0.0635], ["S", 0.4137, 0.3378, 0.0049], ["S", 0.413, 0.3395, 0.1231], ["W", 0.9132, 0.0057, 0.0636], ["S", 0.5795, 0.673, 0.0038], ["S", 0.5785, 0.672, 0.1227], ["W", 0.7462, 0.1726, 0.0628], ["S", 0.4133, 0.8403, 0.0045], ["S", 0.4127, 0.8388, 0.1228], ["W", 0.9127, 0.5061, 0.0634], ["S", 0.5789, 0.1723, 0.0039], ["S", 0.5802, 0.1727, 0.1227], ["W", 0.079, 0.839, 0.0636], ["S", 0.7455, 0.5058, 0.0041], ["S", 0.7463, 0.5064, 0.1228], ["W", 0.0792, 0.3389, 0.0632], ["S", 0.747, 0.0055, 0.0043], ["S", 0.7466, 0.0066, 0.1222], ["Ta", 0.4284, 0.8759, 0.6171], ["O", 0.218, 0.0565, 0.5824], ["Ta", 0.4057, 0.4136, 0.8385], ["Ta", 0.2361, 0.4696, 0.7534], ["O", 0.6306, 0.495, 0.7453], ["O", 0.0894, 0.3999, 0.6363], ["Ta", 0.5013, 0.2469, 0.3803], ["O", 0.1348, 0.3136, 0.3339], ["O", 0.3356, 0.681, 0.6262], ["O", 0.8288, 0.9644, 0.4794], ["O", 0.8819, 0.746, 0.8273], ["O", 0.4452, 0.1529, 0.5213], ["Ta", 0.6674, 0.6351, 0.5707], ["Ta", 0.286, 0.6455, 0.4144], ["O", 0.4442, 0.0367, 0.2272], ["O", 0.9042, 0.6682, 0.4375], ["O", 0.7824, 0.2134, 0.6375], ["O", 0.0469, 0.9199, 0.497], ["Ta", 0.7328, 0.1347, 0.5677], ["O", 0.0874, 0.6117, 0.4101], ["O", 0.918, 0.101, 0.2908], ["O", 0.5968, 0.7163, 0.5278], ["O", 0.3449, 0.4663, 0.6948], ["Ta", 0.5214, 0.9684, 0.3551], ["O", 0.4849, 0.0825, 0.4251], ["O", 0.2298, 0.518, 0.8234], ["O", 0.4578, 0.0961, 0.3316], ["O", 0.447, 0.9073, 0.6902], ["O", 0.374, 0.7614, 0.8925], ["O", 0.7288, 0.6025, 0.6451], ["O", 0.7058, 0.2809, 0.547], ["Ta", 0.88, 0.4993, 0.3904], ["Ta", 0.9809, 0.6587, 0.8107], ["O", 0.0491, 0.8433, 0.6439], ["O", 0.4693, 0.0921, 0.6233], ["Ta", 0.7349, 0.9405, 0.2761], ["O", 0.8557, 0.6231, 0.3458], ["Ta", 0.2981, 0.7211, 0.8279], ["Ta", 0.0417, 0.8927, 0.571], ["O", 0.7568, 0.8232, 0.3277], ["O", 0.5813, 0.705, 0.7148], ["O", 0.287, 0.3053, 0.609], ["O", 0.1889, 0.8007, 0.8094], ["Sc", 0.5923, 0.1383, 0.6912], ["O", 0.3175, 0.3742, 0.9019], ["O", 0.4788, 0.8831, 0.805], ["O", 0.9488, 0.1573, 0.4106], ["O", 0.7079, 0.1002, 0.235], ["O", 0.6953, 0.8728, 0.7922], ["O", 0.6091, 0.0089, 0.5074], ["O", 0.6773, 0.7156, 0.4274], ["O", 0.2411, 0.8502, 0.4647], ["O", 0.6161, 0.9431, 0.6026], ["O", 0.2802, 0.3346, 0.7835], ["O", 0.3704, 0.5693, 0.3736], ["O", 0.1915, 0.4345, 0.4378], ["O", 0.3351, 0.6746, 0.7516], ["Ta", 0.6398, 0.8397, 0.4666], ["O", 0.7499, 0.5676, 0.5213], ["O", 0.2576, 0.4859, 0.5464], ["O", 0.5034, 0.5747, 0.6164], ["O", 0.5219, 0.3403, 0.4463], ["O", 0.6404, 0.9595, 0.8929], ["O", 0.6835, 0.3588, 0.3642], ["O", 0.0582, 0.5448, 0.5021], ["O", 0.5068, 0.19, 0.7449], ["O", 0.5189, 0.597, 0.8235], ["O", 0.0727, 0.6068, 0.8661], ["O", 0.7709, 0.3267, 0.7237], ["O", 0.6113, 0.9221, 0.4091], ["Ta", 0.4008, 0.2227, 0.5952], ["O", 0.9012, 0.1329, 0.8405], ["O", 0.668, 0.183, 0.8238], ["Ta", 0.9179, 0.6956, 0.6821], ["Ta", 0.0579, 0.7038, 0.4812], ["O", 0.416, 0.3434, 0.3523], ["O", 0.907, 0.2069, 0.5459], ["Ta", 0.543, 0.8465, 0.7401], ["Sc", 0.7153, 0.7058, 0.783], ["Ta", 0.5476, 0.5107, 0.6845], ["O", 0.6766, 0.0383, 0.7318], ["O", 0.3447, 0.8051, 0.3717], ["Ta", 0.9219, 0.2107, 0.3473], ["Ta", 0.2641, 0.3595, 0.3829], ["O", 0.8514, 0.7792, 0.7242], ["O", 0.5299, 0.3956, 0.558], ["O", 0.1064, 0.1975, 0.5037], ["O", 0.9397, 0.3931, 0.3518], ["O", 0.9839, 0.9237, 0.3952], ["O", 0.7228, 0.1158, 0.3444], ["O", 0.8406, 0.8135, 0.5791], ["Ta", 0.7027, 0.0283, 0.8328], ["Ta", 0.2805, 0.4785, 0.6136], ["O", 0.3536, 0.8855, 0.5545], ["Ta", 0.8256, 0.7606, 0.3798], ["Ta", 0.0315, 0.0636, 0.4552], ["Ta", 0.4257, 0.9893, 0.4911], ["Ta", 0.9238, 0.3745, 0.6753], ["Sc", 0.0874, 0.3727, 0.5066], ["O", 0.7907, 0.4004, 0.4528], ["O", 0.052, 0.3961, 0.7331], ["Ta", 0.6442, 0.3739, 0.5008], ["O", 0.4155, 0.7411, 0.4657], ["O", 0.5274, 0.343, 0.8354], ["O", 0.8304, 0.4744, 0.8117], ["O", 0.4978, 0.3311, 0.6576], ["Ta", 0.6502, 0.3173, 0.7867], ["O", 0.0549, 0.7381, 0.554], ["O", 0.2084, 0.1837, 0.4165], ["O", 0.7423, 0.8614, 0.2206], ["O", 0.0002, 0.6521, 0.7386], ["O", 0.5397, 0.8827, 0.2966], ["O", 0.9254, 0.5276, 0.6494], ["H", 0.3909, 0.9352, 0.2261], ["H", 0.4291, 0.0622, 0.261], ["H", 0.7554, 0.1239, 0.2025], ["H", 0.6082, 0.083, 0.2302], ["H", 0.4744, 0.8324, 0.899], ["H", 0.2973, 0.43, 0.9253], ["H", 0.0229, 0.5144, 0.882], ["H", 0.9616, 0.139, 0.8678]]}, "definitions": "The barrier for holes is the channel's valence edge less the insulator's, and that for electrons is the insulator's conduction edge less the channel's. By our own rule, the glass's valence edge passes over one filled level for every 20 anions, which in oxides usually puts it 0.2 to 0.7 eV under the highest, and with nitrogen can put it further. Its conduction edge passes over up to as many empty levels that are spread over fewer than ten atoms.", "run_times": ["r²SCAN and HSE06 on the channel in our DFT code, 2 runs (3 to 12 atoms): 22 to 28 s each on 16 vCPUs (AMD EPYC, Intel Xeon).", "melt, quench and vibrations of the glass with PET-MAD, 6 runs (102 atoms): 1,667 to 2,326 s each on 4 vCPUs (AMD EPYC).", "r²SCAN relaxation of the glass in our DFT code, 6 runs (102 atoms): 134 to 610 s each on 16 vCPUs (AMD EPYC, Intel Xeon).", "levels of the glass in our DFT code, once with HSE06 and twice with dielectric-dependent PBE0, 6 runs (102 atoms): 219 to 523 s each on 16 vCPUs (AMD EPYC, Intel Xeon).", "melt and quench of the film with PET-MAD, 16 runs (121 atoms): 1,872 to 2,459 s each on 4 vCPUs (AMD EPYC).", "relaxation of the sheet on the film with PET-MAD and D3, 16 runs (157 atoms): 323 to 616 s each on 4 vCPUs (AMD EPYC).", "r²SCAN+rVV10 relaxation of the stack in our DFT code, 16 runs (157 atoms): 62 to 310 s each on 16 vCPUs (AMD EPYC, Intel Xeon)."]}